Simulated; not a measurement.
{"formula": "Tl2AgCrI6", "space_group": "R3", "property": "Bader charges", "method": {"name": "r²SCAN+U+rVV10 (U = 1 eV on Cr), with Bader's analysis of the density", "program": "our DFT code", "known_error": "In our tests on over 100 crystals, our DFT code's and VASP's mean charges of an element differed by 0.01 e in the median, and by about 0.3 e at most, in perchlorates, where our DFT code's match a calculation with all the electrons."}, "notes": ["Sites are numbered by element in the order of the structure's list, and are given only where an element's atoms differ by 0.05 e or more.", "A Bader charge is not an oxidation state: in a salt it's usually smaller, and in an alloy it also counts how the atoms share the space.", "Our own script averages the atoms' charges, and gives any maximum of the density on a bond between two like atoms of a non-metal or metalloid to those atoms.", "The values leave out spin–orbit coupling.", "The remaining notes are on the crystal's structure and ground state.", "In our tests on five chlorides and bromides, the gap in r²SCAN with a U was up to 1.5 eV too narrow.", "With spin–orbit coupling a gap in r²SCAN+U+rVV10 is usually too narrow, so it needn't be nearer the real one than the gap without.", "r²SCAN+U+rVV10 can choose the wrong magnetic order, or give one to a crystal that really has none."], "values": {"mean_charges_e": {"Tl": 0.62, "Ag": 0.31, "Cr": 1.25, "I": -0.47}, "charges_of_unlike_sites_e": {"I1": -0.43, "I2": -0.51}, "mean_basin_volumes_Å3": {"Tl": 32.6, "Ag": 24.5, "Cr": 11.8, "I": 42.8}}, "structure": {"cell": {"a": 8.152, "c": 18.676}, "sites": [["Tl", "3a", 0, 0, 0], ["Tl", "3a", 0, 0, 0.4692], ["Ag", "3a", 0, 0, 0.1631], ["Cr", "3a", 0, 0, 0.7555], ["I", "9b", 0.0398, 0.6069, 0.5149], ["I", "9b", 0.1022, 0.3575, 0.3417]], "relaxed_in": "r²SCAN+U+rVV10 (U = 1 eV on Cr)", "starting_structure": "a calculated one from the Alexandria database"}, "ground_state": {"method": "r²SCAN+U+rVV10", "program": "our DFT code", "energy_above_hull_meV_per_atom": 57, "magnetic_order": "ferromagnetic"}, "run_times": {"this_property": ["Our DFT code, r²SCAN+U+rVV10 single point with Bader charges (10 atoms, 256 k-points, spin-polarised): 74 s on 16 vCPUs (Intel Xeon)."]}}